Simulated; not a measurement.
{"material": "amorphous SiO₂/largely crystalline HfO₂ with an oxide layer of 75% Sc and 25% Ag", "family": "dipole layers between amorphous silica and largely crystalline hafnia", "design": {"dopant": "Sc", "codopant": "Ag", "share": 25}, "added_cations_1e14_per_cm2": {"Ag": 1.81, "Sc": 5.44}, "method": "Learned potentials made this structure. NEP89 quenched the two films, and PET-MAD relaxed them, and then, with every mass set to 25 u, melted the middle of the stack at 5000 K, held it at 3200 K for 4.5 ps, cooled it to 1400 K in 9 ps and then to 100 K, and relaxed it. r²SCAN at 500 eV (PAW, Γ point, dipole correction) then relaxed it for up to 12 steps, towards 0.12 eV/Å. Atoms tagged 0 stayed where the potentials put them, and those tagged 2 moved as one body. The undoped stacks' and crystalline oxides' values were calculated beforehand in the DFT code, with the same PAW files. A threshold shift is the vacuum step of a blank, which is the same stack with a layer of HfO₂, less this stack's.", "check_against_measurements": "This method missed its check: for six elements, differences between mean shifts were 0.32 V off, where 0.25 was allowed and predicting no change gives 0.44. That supports a large change's direction, and not its size. The other quantities are unchecked. No measured shift was compared for Ag. Measured with Sc alone, in other stacks: −0.05 V for a whole film of its oxide, with fixed charge taken out (Adachi et al., ECS Transactions 11(4), 157, 2007).", "limits": "There is no silicon channel, gate metal or fixed charge, and the layer was put at the interface by hand. The potentials have no explicit long-range electrostatics. PET-MAD's energies favour large dipoles more than r²SCAN's do, so it probably exaggerates differences between layers. The slab's free faces can set its gap. The melt's height is fixed by an assumed volume for each oxide, which the added thickness mostly repeats.", "note": "This is one small glass. Its step scatters from glass to glass by 0.6 to 1.2 V, depending on the layer, so only the mean of many is a prediction. A state's shares are as the DFT code divides it among the atoms, and another division would give other shares.", "zero_of_the_shifts": "The blank only adds HfO₂ to HfO₂, which should shift nothing, yet its vacuum step lies 0.26 ± 0.05 V from that of the stack with no layer, for an unknown cause. So the zero of these shifts is unsure by about that much, and those from the blank were mostly more negative than the measured ones.", "threshold_shift_of_all_cells_V": {"mean": -0.388, "standard_error": 0.074, "cells": 125, "mean_from_the_stack_with_no_layer": -0.122}, "r2SCAN": {"vacuum_step_hafnia_less_silica_eV": -1.109, "slab_gap_eV": 3.849, "highest_filled_state_shares": {"Si": 0.02, "O": 0.32, "Hf": 0.0, "Sc": 0.0, "Ag": 0.65}, "lowest_empty_state_shares": {"Si": 0.08, "O": 0.46, "Hf": 0.0, "Sc": 0.02, "Ag": 0.43}, "threshold_shift_V": -0.496, "largest_force_left_eV_per_angstrom": 0.078, "dopants": {"Ag": {"effective_coordination_number": 2.43, "oxygen_bond_angstrom": 2.29, "share_of_its_oxygens_on_Si": 1.0, "share_of_its_oxygens_on_Hf": 0.0}, "Sc": {"effective_coordination_number": 4.69, "oxygen_bond_angstrom": 2.06, "share_of_its_oxygens_on_Si": 0.5, "share_of_its_oxygens_on_Hf": 0.5}}, "Si_O_Si_bridges": 42, "oxygens_on_one_Si": 12, "O_O_bonds": 0}, "structure_from_the_learned_potentials": {"cell_angstrom": [10.5, 10.5, 29.0], "elements": "Si Si O O Si O O Si O Si Si Si O O O O Si Si O O O O Si O O O O O Si O Si O O O O O Si O Si O Si O O O O O O O O O Si O Si Si Si Si O Si O O O O O Si Si O O O O O O Si O Hf O Hf O O O O O O O O O Hf O Hf Hf O O O O O O Hf Hf O Hf Hf O O O O O O Hf Hf O Hf Hf Hf O O Hf O Hf O O Hf O Hf O O Hf Hf O Hf O O O O O O Hf O O O O Hf O Hf O O O Sc O O O Sc Sc O Ag Sc Sc O O O O O Sc Ag", "tags": "011000010001101000101101010110100101011010111000000101110001111011010101222121111121211212211212111121122221112122212222222212112221112211221111111111111111111111", "positions_angstrom": [[4.136, 7.156, 6.499], [2.68, 9.278, 16.12], [8.094, 3.702, 11.854], [8.192, 3.64, 8.817], [0.783, 10.255, 6.151], [3.46, 0.611, 9.183], [5.888, 6.121, 8.717], [4.838, 3.187, 13.0], [10.328, 5.417, 8.095], [1.398, 2.364, 6.644], [1.23, 7.497, 6.07], [5.808, 8.419, 11.561], [10.101, 0.721, 12.262], [1.045, 3.868, 6.22], [2.879, 2.627, 10.435], [9.166, 0.664, 9.016], [3.33, 0.616, 7.575], [4.938, 7.411, 9.114], [6.211, 3.773, 13.658], [4.761, 0.127, 7.036], [7.562, 1.135, 11.453], [8.534, 4.428, 14.664], [5.347, 4.935, 7.695], [2.686, 0.129, 11.803], [4.253, 4.158, 8.604], [7.284, 2.219, 17.968], [7.31, 9.97, 7.252], [1.216, 6.574, 10.134], [8.667, 7.194, 10.667], [4.71, 5.647, 6.379], [8.73, 3.977, 10.359], [0.608, 2.029, 8.025], [0.932, 1.259, 5.515], [0.987, 0.758, 10.111], [3.703, 7.352, 8.057], [4.631, 4.027, 11.531], [5.804, 9.42, 7.32], [5.514, 2.079, 10.019], [7.815, 3.576, 13.485], [8.168, 1.87, 6.87], [10.376, 1.651, 9.409], [9.794, 10.191, 6.747], [8.355, 2.006, 13.834], [7.168, 7.741, 10.892], [3.646, 3.151, 14.071], [0.265, 6.257, 5.626], [1.03, 7.616, 7.699], [5.348, 8.243, 6.252], [2.071, 10.156, 7.169], [5.714, 8.797, 8.824], [7.937, 3.423, 7.243], [10.067, 3.004, 10.298], [8.584, 0.428, 7.494], [2.528, 0.984, 10.45], [4.383, 3.281, 10.076], [9.23, 8.554, 13.33], [6.418, 3.913, 7.067], [10.377, 4.962, 6.533], [2.784, 7.264, 5.642], [4.615, 7.563, 10.708], [8.706, 7.69, 14.581], [8.84, 5.58, 10.503], [8.171, 9.825, 13.263], [0.256, 6.779, 8.864], [5.959, 1.048, 11.257], [5.619, 9.987, 11.117], [2.973, 2.084, 6.946], [9.438, 7.676, 9.317], [0.846, 8.879, 5.299], [10.009, 3.814, 20.033], [8.918, 4.305, 6.288], [8.585, 0.805, 12.669], [3.648, 0.333, 23.636], [10.268, 7.33, 22.173], [6.134, 2.081, 21.873], [8.672, 5.503, 19.528], [6.132, 5.58, 21.88], [4.769, 5.489, 18.098], [7.476, 3.832, 19.912], [4.775, 2.179, 17.95], [9.99, 0.421, 20.042], [10.482, 9.146, 18.322], [0.883, 9.079, 21.881], [6.542, 7.286, 16.255], [0.881, 5.581, 21.886], [0.677, 7.101, 18.083], [0.867, 3.512, 16.205], [2.355, 2.082, 23.265], [6.034, 0.478, 17.947], [8.897, 3.83, 23.641], [8.858, 2.086, 21.677], [6.368, 10.382, 16.146], [5.196, 9.031, 18.235], [3.61, 2.088, 21.681], [1.997, 5.542, 17.945], [10.268, 3.831, 22.17], [3.424, 2.063, 19.539], [2.293, 3.818, 19.77], [0.881, 3.81, 18.273], [8.633, 2.078, 19.538], [6.133, 9.08, 21.878], [7.645, 0.014, 19.144], [9.366, 7.445, 17.016], [3.609, 9.079, 21.684], [3.646, 3.83, 23.639], [8.855, 5.58, 21.684], [2.354, 5.579, 23.27], [3.553, 9.189, 19.514], [4.737, 7.273, 20.024], [8.902, 9.015, 19.605], [2.354, 9.079, 23.268], [0.825, 0.5, 18.328], [8.897, 0.333, 23.631], [8.895, 7.33, 23.643], [7.603, 9.079, 23.266], [10.06, 7.172, 19.971], [10.271, 0.331, 22.164], [6.456, 3.829, 23.691], [3.605, 5.58, 21.683], [7.605, 2.082, 23.261], [3.645, 7.33, 23.638], [5.021, 0.331, 22.167], [6.458, 0.332, 23.691], [1.205, 3.829, 23.697], [3.327, 5.659, 19.531], [7.603, 5.579, 23.268], [1.406, 8.186, 16.288], [6.046, 3.795, 18.469], [1.208, 0.332, 23.691], [1.205, 7.333, 23.701], [6.455, 7.331, 23.693], [10.02, 2.178, 18.1], [4.812, 0.425, 19.961], [9.99, 5.327, 18.01], [5.017, 3.83, 22.166], [8.857, 9.077, 21.683], [4.786, 3.788, 20.051], [2.284, 7.552, 19.387], [0.883, 2.082, 21.878], [5.018, 7.328, 22.167], [2.227, 0.366, 19.858], [5.975, 7.146, 18.204], [3.984, 8.504, 15.664], [2.134, 2.076, 17.844], [5.71, 8.256, 13.126], [10.07, 8.977, 15.936], [0.882, 1.991, 14.233], [5.179, 1.648, 12.544], [7.326, 5.358, 17.845], [8.234, 6.198, 15.953], [2.401, 2.339, 15.444], [10.328, 0.428, 16.325], [1.725, 4.575, 10.622], [1.25, 0.264, 13.318], [9.938, 2.3, 15.566], [2.423, 0.093, 15.15], [2.674, 9.862, 17.666], [9.477, 7.735, 11.969], [0.154, 9.126, 13.894], [7.566, 7.431, 19.426], [5.817, 8.775, 15.075], [2.173, 8.397, 11.001]]}, "structure_after_r2SCAN": {"cell_angstrom": [10.5, 10.5, 29.0], "elements": "Si Si O O Si O O Si O Si Si Si O O O O Si Si O O O O Si O O O O O Si O Si O O O O O Si O Si O Si O O O O O O O O O Si O Si Si Si Si O Si O O O O O Si Si O O O O O O Si O Hf O Hf O O O O O O O O O Hf O Hf Hf O O O O O O Hf Hf O Hf Hf O O O O O O Hf Hf O Hf Hf Hf O O Hf O Hf O O Hf O Hf O O Hf Hf O Hf O O O O O O Hf O O O O Hf O Hf O O O Sc O O O Sc Sc O Ag Sc Sc O O O O O Sc Ag", "tags": "011000010001101000101101010110100101011010111000000101110001111011010101222121111121211212211212111121122221112122212222222212112221112211221111111111111111111111", "positions_angstrom": [[4.136, 7.156, 6.499], [2.766, 9.34, 15.772], [8.1, 3.692, 11.795], [8.192, 3.64, 8.817], [0.783, 10.255, 6.151], [3.46, 0.611, 9.183], [5.888, 6.121, 8.717], [4.917, 3.277, 12.91], [10.328, 5.417, 8.095], [1.398, 2.364, 6.644], [1.23, 7.497, 6.07], [5.825, 8.414, 11.473], [10.042, 0.749, 12.112], [1.045, 3.868, 6.22], [2.906, 2.651, 10.445], [9.166, 0.664, 9.016], [3.33, 0.616, 7.575], [4.938, 7.411, 9.114], [6.276, 3.829, 13.627], [4.761, 0.127, 7.036], [7.533, 1.108, 11.372], [8.682, 4.35, 14.568], [5.347, 4.935, 7.695], [2.748, 0.135, 11.752], [4.253, 4.158, 8.604], [7.464, 2.311, 17.542], [7.31, 9.97, 7.252], [1.2, 6.594, 10.145], [8.649, 7.203, 10.567], [4.71, 5.647, 6.379], [8.755, 3.988, 10.325], [0.608, 2.029, 8.025], [0.932, 1.259, 5.515], [1.015, 0.78, 10.102], [3.703, 7.352, 8.057], [4.736, 4.083, 11.438], [5.804, 9.42, 7.32], [5.501, 2.06, 9.956], [7.858, 3.559, 13.415], [8.168, 1.87, 6.87], [10.38, 1.65, 9.411], [9.794, 10.191, 6.747], [8.331, 1.976, 13.744], [7.162, 7.771, 10.749], [3.695, 3.322, 13.922], [0.265, 6.257, 5.626], [1.03, 7.616, 7.699], [5.348, 8.243, 6.252], [2.071, 10.156, 7.169], [5.714, 8.797, 8.824], [7.937, 3.423, 7.243], [10.095, 3.027, 10.267], [8.584, 0.428, 7.494], [2.552, 1.016, 10.433], [4.403, 3.287, 10.043], [9.318, 8.563, 13.197], [6.418, 3.913, 7.067], [10.377, 4.962, 6.533], [2.784, 7.264, 5.642], [4.596, 7.564, 10.69], [8.961, 7.66, 14.475], [8.836, 5.59, 10.461], [8.202, 9.788, 13.197], [0.256, 6.779, 8.864], [5.933, 1.051, 11.21], [5.571, 9.991, 11.118], [2.973, 2.084, 6.946], [9.423, 7.678, 9.226], [0.846, 8.879, 5.299], [10.212, 3.98, 19.59], [8.918, 4.305, 6.288], [8.552, 0.781, 12.584], [3.851, 0.429, 23.21], [10.471, 7.427, 21.746], [6.337, 2.178, 21.446], [8.853, 5.597, 19.152], [6.335, 5.677, 21.453], [4.949, 5.583, 17.718], [7.666, 3.899, 19.505], [4.946, 2.279, 17.526], [10.168, 0.55, 19.615], [10.821, 9.268, 18.028], [1.086, 9.175, 21.454], [6.721, 7.336, 15.972], [1.084, 5.678, 21.459], [0.882, 7.244, 17.754], [0.982, 3.691, 15.852], [2.558, 2.178, 22.838], [6.211, 0.582, 17.543], [9.1, 3.926, 23.215], [9.06, 2.183, 21.25], [6.492, 10.509, 15.741], [5.387, 9.117, 17.826], [3.813, 2.184, 21.254], [2.159, 5.665, 17.578], [10.471, 3.927, 21.743], [3.615, 2.177, 19.126], [2.484, 3.916, 19.355], [1.039, 3.963, 17.873], [8.796, 2.143, 19.115], [6.336, 9.176, 21.451], [7.858, 0.089, 18.682], [9.26, 7.836, 17.061], [3.812, 9.175, 21.257], [3.849, 3.927, 23.212], [9.058, 5.676, 21.258], [2.557, 5.676, 22.843], [3.743, 9.301, 19.104], [4.894, 7.378, 19.62], [9.079, 9.035, 19.104], [2.557, 9.176, 22.841], [1.004, 0.642, 17.973], [9.1, 0.43, 23.205], [9.098, 7.427, 23.216], [7.806, 9.176, 22.839], [10.266, 7.244, 19.579], [10.474, 0.428, 21.738], [6.658, 3.926, 23.264], [3.808, 5.676, 21.256], [7.808, 2.178, 22.835], [3.848, 7.426, 23.211], [5.224, 0.428, 21.74], [6.661, 0.429, 23.264], [1.408, 3.926, 23.27], [3.51, 5.751, 19.131], [7.806, 5.676, 22.841], [1.479, 8.256, 15.959], [6.222, 3.878, 18.063], [1.411, 0.428, 23.264], [1.408, 7.429, 23.274], [6.658, 7.428, 23.267], [10.166, 2.337, 17.684], [5.015, 0.525, 19.526], [10.107, 5.522, 17.48], [5.22, 3.927, 21.739], [9.06, 9.173, 21.256], [4.982, 3.867, 19.636], [2.476, 7.648, 19.011], [1.086, 2.179, 21.451], [5.221, 7.425, 21.74], [2.43, 0.502, 19.471], [6.163, 7.233, 17.908], [4.045, 8.539, 15.316], [2.294, 2.207, 17.432], [5.835, 8.146, 13.013], [10.137, 9.131, 15.744], [0.919, 2.117, 13.967], [5.211, 1.716, 12.497], [7.492, 5.465, 17.532], [8.464, 6.274, 15.856], [2.453, 2.429, 15.185], [10.455, 0.543, 16.022], [1.713, 4.588, 10.65], [1.234, 0.356, 13.147], [9.993, 2.486, 15.322], [2.486, 0.168, 14.852], [2.837, 9.947, 17.301], [9.483, 7.74, 11.844], [0.23, 9.187, 13.69], [7.702, 7.472, 19.208], [5.92, 8.805, 14.87], [2.154, 8.44, 10.975]]}, "run_times": ["melt and quench of 2 cells with the learned potential PET-MAD, 64 runs (162 atoms): 1,986 to 4,595 s each on 4 vCPUs (AMD EPYC, Intel Xeon).", "r²SCAN relaxation, 125 runs (162 atoms): 136 to 668 s each on 16 vCPUs (AMD EPYC, Intel Xeon).", "HSE06 single point, 4 runs (162 atoms): 524 to 683 s each on 16 vCPUs (AMD EPYC)."]}